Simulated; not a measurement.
{"formula": "Ba3Ti2O7", "space_group": "Fmm2", "property": "point defect", "of": {"defect": "C on O's site", "site": ["O", "16e", 0.245, 0.0945, 0.2659]}, "method": {"name": "r²SCAN supercell at one k-point, searched from several starting structures in PBEsol, relaxed in VASP, given its energies by single points in our DFT code, corrected for its size, and set against HSE06's band edges", "program": "VASP 6.6.1 for the supercells' structures, with our DFT code for their energies, our DFT code for the band edges and the permittivity, and pydefect 0.10.1 for the correction", "known_error": "Twenty-four acceptors' levels were 0.26 eV from measured ones on average, and mostly too deep; formation energies were 0.5 eV off for Schottky and Frenkel pairs, nearly all in halides, and a like calculation of neutral oxygen vacancies was 0.8 eV off. All those tests but the oxygen vacancies' had VASP's energies for the supercells, and not our DFT code's. The cells weren't relaxed again in our DFT code, which would usually change the energies only slightly."}, "notes": ["No charge more positive than +4 was calculated, though it may reach one, so a level may be missing, and the formation energy too high. Only the nearest neighbours are listed, so longer bonds may be left out. In such a compound of Ti, HSE06's gap may be too wide as well as too narrow, and the levels' depths err with it. The edges' error also passes into the formation energies of charged states, and of those with a shallow or localised carrier.", "The remaining notes are on the crystal's structure and ground state.", "The gap in r²SCAN is typically 20 to 30% too narrow, by our tests."], "caution": "Some of these results are doubtful; see the notes after them.", "structure": {"cell": {"a": 5.697, "b": 21.234, "c": 5.714}, "sites": [["Ba", "4a", 0, 0, 0], ["Ba", "8c", 0, 0.1835, 0.0014], ["Ti", "8c", 0, 0.095, 0.4882], ["O", "4a", 0, 0, 0.5147], ["O", "8c", 0, 0.1861, 0.5142], ["O", "16e", 0.245, 0.0945, 0.2659]], "relaxed_in": "r²SCAN", "starting_structure": "a calculated one from the Materials Project"}, "values": {"host_band_gap_eV": 3.87, "stable_charges": null, "transition_levels": [{"charges": "+4/0", "above_valence_band_eV": null, "below_conduction_band_eV": null}, {"charges": "0/-1", "above_valence_band_eV": null, "below_conduction_band_eV": null}, {"charges": "-1/-2", "above_valence_band_eV": 2.82, "below_conduction_band_eV": 1.05}], "formation_energy_with_fermi_level_at_valence_band_top_eV": {"+4": -6.96, "+3": -4.06, "+2": null, "+1": null, "0": null, "-1": 6.55, "-2": 9.37}, "formation_energy_with_fermi_level_in_mid_gap_eV": null, "growth_for_these_energies": {"favours_the_defect": "most", "chemical_potentials_from_elements_at_0_K_eV": {"C": 0.0, "O": -4.56}, "in_equilibrium_with": ["elemental C", "solid Ba₂TiO₄ from the Materials Project", "solid TiC from the Materials Project"]}, "unpaired_electrons": {"+4": 0, "0": 0, "-1": 1, "-2": 0}}, "ground_state": {"method": "r²SCAN", "program": "our DFT code", "energy_above_hull_meV_per_atom": 5, "magnetic_order": "none"}, "notes_on_the_results": {"notes": ["Charges from +4 to −2 were calculated, in a supercell of 108 atoms whose images lie 12.1 Å apart. There, at one mean-value k-point, away from Γ, VASP relaxed 24 defect structures with PBEsol, and then, with r²SCAN, the best at each charge that the defect held. A relaxation stops, often at its first step in the second functional, once it is predicted to gain under 4 meV more in the first or 8 meV in the second, and that gain is counted. One that runs out of steps may have up to 50 meV left. The size correction (after Kumagai and Oba) uses a static permittivity of 27 to 50 by axis. Of three sites it is on the one that is lowest at a charge of −2, by 0.40 and 0.44 eV in PBEsol. Its other charges were started only there, and on another site its levels may differ.", "Aligned by the mean electrostatic potential, HSE06's valence-band top lies 0.72 eV below r²SCAN's, and its conduction-band bottom 0.43 eV above r²SCAN's, whose gap is 2.72 eV with the supercell's settings. Unless it is said below, a deep level stays put while those edges move, so its depth changes by that edge's shift.", "The formation energies and levels are from single points in our DFT code with r²SCAN, at the same k-point, on the structures that VASP relaxed: the perfect cell's and the defect's at charges of +4, +3, +2, +1, 0, −1 and −2. The elements' energies are our DFT code's too, as the chemical potentials are. The structures, the spins, the orbitals that decide which states count and the relaxation that follows a capture are VASP's. So are r²SCAN's own gap and band edges above.", "At a charge of −2, it has 2 Ti at 1.92 Å and 2 Ba at 2.77 to 2.80 Å, where O had 2 Ti at 1.89 to 2.15 Å and 2 Ba at 2.74 to 2.79 Å. At a charge of −1, with one unpaired electron and 57% of the atoms' spin on one C, it has 2 Ti at 2.00 Å and 4 Ba at 2.78 to 2.88 Å, where O had 2 Ti at 1.89 to 2.15 Å and 4 Ba at 2.74 to 2.88 Å. At a charge of +4, it has 2 O at 1.30 Å and 2 Ba at 2.77 Å, where O had 2 Ti at 1.89 to 2.15 Å and 2 Ba at 2.74 to 2.79 Å (of which 2 Ti are now 2.10 to 3.00 Å away), and lies 1.2 Å off the site, and one O atom has moved 1.4 Å towards the defect's site.", "At a charge of 0 it or the atoms near it can rearrange, but the best such structure that was found misses being stable by 0.12 eV where it comes nearest: it has 1 O at 1.47 Å, 2 Ti at 2.00 to 2.04 Å and 2 Ba at 2.71 Å, where O had 2 Ti at 1.89 to 2.15 Å and 2 Ba at 2.74 to 2.79 Å, and lies 0.5 Å off the site, and one O atom has moved 1.0 Å towards the defect's site.", "These energies put the crystal 5 meV per atom above its competing phases of other formulas, which is within the functional's error, so it is taken as level with them, which narrows the chemical potentials' range or fixes them.", "The following capture's numbers are only for information, and aren't settled, since the energy of one of its two charges isn't. At a charge of −1 the defect can capture a hole from the valence-band top, which frees 2.58 eV. The atoms then move, by 6.7 amu^½ Å in mass-weighted distance, and give 1.23 eV to phonons, so the emission peaks at 1.35 eV. Of that relaxation, 0.28 eV is the correction for the cell's size, mostly for the ions' polarisation beyond it. The motion and its forces are only those within the cell. By the forces that set off that motion, the phonons' mean energy is 42 meV, and so the Huang–Rhys factor is 30. That makes the band 0.53 eV wide at half its height in the cold, and 0.65 eV at 300 K. The two states' parabolas cross 0.37 eV up, which is the classical barrier to capture without light. Any error in HSE06's gap passes into these energies. This capture is at the level (0/−1), 2.58 eV above the valence-band top and 1.29 eV below the conduction-band bottom. That isn't among the levels above, since the state at a charge of 0 misses being stable by 0.12 eV where it comes nearest. In that state, it has 1 O at 1.47 Å, 2 Ti at 2.00 to 2.04 Å and 2 Ba at 2.71 Å, where O had 2 Ti at 1.89 to 2.15 Å and 2 Ba at 2.74 to 2.79 Å, and lies 0.5 Å off the site, and one O atom has moved 1.0 Å towards the defect's site.", "The closed shell at a charge of 0 came out unstable beside a stable open one, from whose structure it wasn't started. So a lower form or spin of it may have been missed, and its energy and levels aren't settled. That charge may be the lowest in mid-gap, so the energy there isn't settled.", "These numbers aren't settled, and are only for information. With the Fermi level at the valence-band top, the formation energy came out at 3.97 eV at a charge of 0.", "O₂ is taken as no richer than at 1000 K and 1 bar, and all else is at 0 K. With the Fermi level near enough to the valence-band top its energy is below zero, so it would form until it had pushed the Fermi level back.", "With two or more holes, this defect may have a lower structure than the search found, since the atoms around it can then bond or move in more ways than were tried. So the values that this is likeliest to change aren't given, and the others are for the structures that were found."]}, "run_times": {"this_property": ["Our DFT code, r²SCAN single point, 9 runs: from 15 s (12 atoms, 64 k-points) to 6.2 min (108 atoms, 1 k-point, spin-polarised, charged cell) on 4 vCPUs (Intel Xeon), summing to 24 min.", "Our DFT code, HSE06 single point with band energies (12 atoms, 64 k-points, bands at 2 k-points): 19 min on 16 vCPUs (AMD EPYC).", "Our DFT code, r²SCAN single point with band energies (12 atoms, 135 k-points, bands at 4 k-points): 16 s on 4 vCPUs (AMD EPYC).", "Our DFT code, r²SCAN DFPT Γ-point phonons, permittivity and Born charges with their ground state (12 atoms, 96 k-points, further k-points of its own for the field's response): 36 s on 16 vCPUs (AMD EPYC).", "pydefect, finite-size charge corrections, 27 runs: 2 to 3 s each on 4 vCPUs, summing to 60 s.", "Its runs, timed or not, include those on the perfect crystal, and any on an element, but not those behind its hull of competing phases."]}}